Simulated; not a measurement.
{"formula": "ScRh4Zn3", "space_group": "R-3m", "property": "electric field gradients and quadrupole couplings", "method": {"name": "r²SCAN", "program": "dft", "known_error": "In our tests on 74 crystals, 83 quadrupole couplings of various elements lay typically 10% from the measured ones, and within 25% four times in five, though small ones can be far off."}, "notes": ["The gradients are for atoms at rest. Vzz is the tensor's principal value of largest size. A coupling is the size of eQVzz/h, for the isotope's tabulated quadrupole moment Q (Stone, IAEA, INDC(NDS)-0833, 2021). A site's number counts its element's sites in the structure's order."], "structure": {"cell": {"a": 4.297, "c": 21.008}, "sites": [["Sc", "3a", 0, 0, 0], ["Rh", "6c", 0, 0, 0.1276], ["Rh", "6c", 0, 0, 0.3779], ["Zn", "3b", 0, 0, 0.5], ["Zn", "6c", 0, 0, 0.2503]], "relaxed_in": "r²SCAN", "starting_structure": "a calculated one from the Alexandria database"}, "values": {"sites": {"Sc": {"Vzz_1e21_V_per_m2": -0.09, "asymmetry": 0.0, "Vzz_axis": "along c (towards a neighbouring Rh)", "isotope": "45Sc", "quadrupole_coupling_size_MHz": 0.473, "highest_NQR_line_MHz": 0.101}, "Rh1": {"Vzz_1e21_V_per_m2": 1.7, "asymmetry": 0.0}, "Rh2": {"Vzz_1e21_V_per_m2": -2.04, "asymmetry": 0.0}, "Zn1": {"Vzz_1e21_V_per_m2": -0.47, "asymmetry": 0.0, "isotope": "67Zn", "quadrupole_coupling_size_MHz": 1.4, "highest_NQR_line_MHz": 0.419}, "Zn2": {"Vzz_1e21_V_per_m2": -0.11, "asymmetry": 0.0, "isotope": "67Zn", "quadrupole_coupling_size_MHz": 0.317, "highest_NQR_line_MHz": 0.095}}}, "ground_state": {"method": "r²SCAN", "program": "dft", "energy_above_hull_meV_per_atom": 3, "magnetic_order": "none"}, "notes_on_the_results": {"notes": ["At Rh1, Rh2, Zn1 and Zn2, a coarser mesh of k-points may change the gradient by up to a quarter, or by 0.04 × 10²¹ V/m² where it is small."]}, "run_times": {"this_property": ["r²SCAN single point with electric field gradients (8 atoms, 4,000 k-points): 20 s on 16 vCPUs (AMD EPYC).", "r²SCAN single point with electric field gradients (8 atoms, 1,728 k-points): 26 s on 4 vCPUs (AMD EPYC).", "Together these used 7.1 vCPU-minutes."]}}